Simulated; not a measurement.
{"formula": "TaNi2Ru", "space_group": "I4/mmm", "property": "orbital make-up of the electronic states", "method": {"name": "r²SCAN, with Löwdin's projections of the states", "program": "our DFT code", "known_error": "In our tests on 61 crystals, our DFT code and VASP agreed within 0.05 eV on a centre and 1 point on a share nine times in ten, but another choice of orbitals often changes a share by 10 to 60% of itself, and typically moves a centre by 0.1 eV, or by 0.3 for an early metal's d and 0.7 for a metal's p."}, "notes": ["Our DFT code projects the states on free atoms' orbitals, made orthogonal by Löwdin's method, and our own script averages over energy, so counts and shares are approximate.", "A shell's centre is the mean energy of the middle 80% of its filled states, over all its element's atoms, and its marks are the means around their 10% and 90% points. Its count includes its share of the bonds, so a formally empty shell has one too.", "Energies are from the Fermi level, and states are counted down to −12 eV, or −17 for Ta 5d. A shell may have gaps between its marks, so its centre is a mean and needn't be a level. Weight in a distant band can pull a mark far out, and the centre too.", "Densities of states are of both spins, and are converged to about 5%, except beside narrow peaks and in dips. Those at the Fermi level are averaged over about 0.1 eV, so beside a steep edge they take in its tail.", "The rest of the states lies in shells that aren't named, such as most elements' outer s, or in no orbital, as between the atoms. Most metals' empty p shells aren't projected on, so their neighbours' counts and shares take in part of that weight.", "These states are calculated without spin–orbit coupling, which would split Ta 5d.", "The remaining notes are on the crystal's structure and ground state.", "r²SCAN can give a metal moments that are too large, or that the real one lacks, and can choose the wrong order."], "values": {"filled_shells": {"Ta 5d": {"electrons_per_atom": 4.0, "centre_eV": -3.33, "lower_mark_eV": -5.5, "upper_mark_eV": -1.0}, "Ni 3d": {"electrons_per_atom": 8.7, "centre_eV": -2.28, "lower_mark_eV": -4.1, "upper_mark_eV": -1.0}, "Ru 4d": {"electrons_per_atom": 7.4, "centre_eV": -3.0, "lower_mark_eV": -5.2, "upper_mark_eV": -0.7}}, "states_at_the_fermi_level_per_eV_per_atom": 0.41, "mean_states_per_eV_per_atom_in_ranges_from_the_fermi_level": {"−1.5 to 0 eV": 1.2, "−0.3 to 0 eV": 0.5, "0 to 0.3 eV": 0.78, "0 to 1.5 eV": 0.56}, "shares_at_the_fermi_level_percent": {"Ni 3d": 43, "Ru 4d": 32, "Ta 5d": 12, "the rest": 12}, "states_at_the_fermi_level_per_eV_per_atom_of_its_element": {"Ta 5d": 0.2, "Ni 3d": 0.36, "Ru 4d": 0.54}}, "structure": {"cell": {"a": 3.661, "c": 7.736}, "sites": [["Ta", "2a", 0, 0, 0], ["Ni", "4d", 0, 0.5, 0.25], ["Ru", "2b", 0, 0, 0.5]], "relaxed_in": "r²SCAN", "starting_structure": "a calculated one from the Alexandria database"}, "ground_state": {"method": "r²SCAN", "program": "our DFT code", "energy_above_hull_meV_per_atom": 50, "magnetic_order": "ferromagnetic"}, "notes_on_the_results": {"notes": ["Within 1.5 eV of the Fermi level the density of states, per eV and atom and averaged over about 0.1 eV, is highest (2.06) at the lower end of that range. Within 1.5 eV of the Fermi level it is lowest (0.40) at −0.05 eV.", "The remaining notes are on the crystal's structure and ground state.", "The crystal lies 50 meV per atom above another structure of this formula, one from Alexandria in space group P4/mmm."]}, "run_times": {"this_property": ["Our DFT code, r²SCAN single point with density of states (4 atoms, 11×11×11 k-mesh, 20×20×20 k-mesh for the density of states, spin-polarised): 32 s on 16 vCPUs (Intel Xeon)."]}}